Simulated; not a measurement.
{"series": "The resistance of grain boundaries in TiB2 (AlB2 type): symmetric tilt about [1-210]", "what_changes": "the tilt angle, which is 0° on (0001). A member keeps its usual name, which may be another description of the same boundary.", "about": "These values are gathered from the members' own records, and the series may have further members that aren't given here. A pair of members is compared in the methods that have both. The methods disagree on it if two put it in opposite orders, each by more than any stated margin, and it's otherwise too close to tell if one is within that margin. Signs are counted likewise. A percentage is null where the mean size is within the margin. Agreement between methods doesn't show that they're right.", "quantities": [{"quantity": "the specific resistance at 300 K, in fΩ m²", "methods_and_checks": [{"for": ["(10-14)[1-210] symmetric tilt boundary, at 34°", "(10-12)[1-210] symmetric tilt boundary, at 63°", "(20-23)[1-210] symmetric tilt boundary, at 79°", "(10-11)[1-210] symmetric tilt boundary, at 102°", "(30-32)[1-210] symmetric tilt boundary, at 123°", "(20-21)[1-210] symmetric tilt boundary, at 136°", "(30-31)[1-210] symmetric tilt boundary, at 150°"], "about": "Landauer transmission from plane-wave DFT, in r²SCAN, PBEsol and LAK (the meta-GGA of Lebeda, Aschebrock and Kümmel), across one flat, ordered boundary that r²SCAN relaxed from potentials' proposals. The resistance leaves out the perfect crystals' ballistic one. We found no usable measurement of the resistance of a boundary or fault in such a compound. On elemental metals' clean boundaries this method missed its lab check, as in earlier studies, since real polycrystals resisted up to several times as much."}, {"for": ["(10-13)[1-210] symmetric tilt boundary, at 45°"], "about": "Landauer transmission from plane-wave DFT, in r²SCAN, PBEsol and LDA, across one flat, ordered boundary that r²SCAN relaxed from potentials' proposals. The resistance leaves out the perfect crystals' ballistic one. We found no usable measurement of the resistance of a boundary or fault in such a compound. On elemental metals' clean boundaries this method missed its lab check, as in earlier studies, since real polycrystals resisted up to several times as much."}], "members": [{"member": "(10-14)[1-210] symmetric tilt boundary, at 34°", "r²SCAN": 5.24, "PBEsol": 5.52, "LAK": 4.9}, {"member": "(10-13)[1-210] symmetric tilt boundary, at 45°", "note": "In PBEsol and LDA: the program warned of lost moment.", "r²SCAN": 4.2, "PBEsol": 3.8, "LDA": 3.81}, {"member": "(10-12)[1-210] symmetric tilt boundary, at 63°", "r²SCAN": 3.41, "PBEsol": 3.54, "LAK": 3.18}, {"member": "(20-23)[1-210] symmetric tilt boundary, at 79°", "r²SCAN": 4.97, "PBEsol": 4.85, "LAK": 4.81}, {"member": "(10-11)[1-210] symmetric tilt boundary, at 102°", "r²SCAN": 1.87, "PBEsol": 1.81, "LAK": 1.85}, {"member": "(30-32)[1-210] symmetric tilt boundary, at 123°", "r²SCAN": 2.91, "PBEsol": 3.0, "LAK": 2.76}, {"member": "(20-21)[1-210] symmetric tilt boundary, at 136°", "r²SCAN": 5.5, "PBEsol": 5.15, "LAK": 5.26}, {"member": "(30-31)[1-210] symmetric tilt boundary, at 150°", "r²SCAN": 4.05, "PBEsol": 3.95, "LAK": 3.8}], "agreement": {"margin": 0.02, "all methods": {"on_each_member's_sign": {"agree": 8, "disagree": 0}, "on_each_pair's_order": {"agree": 26, "disagree": 2}}, "PBEsol against r²SCAN": {"on_each_member's_sign": {"agree": 8, "disagree": 0}, "on_each_pair's_order": {"agree": 26, "disagree": 2}, "mean_difference": -0.0663, "mean_absolute_difference_as_percent_of_the_mean_size": 4.8, "mean_absolute_difference_in_changes_between_members_as_percent_of_their_mean_size": 18.7}, "LAK against r²SCAN": {"on_each_member's_sign": {"agree": 7, "disagree": 0}, "on_each_pair's_order": {"agree": 21, "disagree": 0}, "mean_difference": -0.199, "mean_absolute_difference_as_percent_of_the_mean_size": 5.0, "mean_absolute_difference_in_changes_between_members_as_percent_of_their_mean_size": 7.2}}}]}